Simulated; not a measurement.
{"formula": "K2Pt(CN)4", "space_group": "Pccn", "property": "effective masses", "method": {"name": "r²SCAN without spin–orbit coupling or phonons, as the bare bands' conductivity masses, averaged over each edge's carriers at 300 K", "program": "The DFT code and BoltzTraP2 26.3.1", "known_error": "In our tests against HSE06 with spin–orbit coupling, r²SCAN's mean masses were 8% off for the electrons of 12 semiconductors and 13% off for the holes of nine, which were mostly too light."}, "notes": ["A carrier's mass is the harmonic mean over directions.", "The distance to the next band is the least at one k-point, among the states within 0.1 eV of the edge.", "Spin–orbit coupling on its heavy atoms can change the masses markedly.", "Values are capped at 50 mₑ. A heavier mass is only rough, and the interpolation's noise can make it far too light.", "Coordinates of k are in the reciprocal axes of the conventional cell.", "The remaining notes are on the crystal's structure and ground state.", "The gap in r²SCAN is typically 20 to 30% too narrow, by our tests.", "With spin–orbit coupling a gap in r²SCAN is usually too narrow, so it needn't be nearer the real one than the gap without."], "caution": "The crystal's structure or ground state is in some doubt; see the notes after the results.", "values": {"electron_mass_mₑ": 0.76, "electron_masses_by_direction_mₑ": {"along c": 0.28, "along a": 3.6, "along b": 8.7}, "electron_density_of_states_mass_mₑ": 1.7, "effective_density_of_conduction_states_at_300_K_per_cm3": 5.3e+19, "conduction_bottom_at": "Γ", "distance_to_the_next_conduction_band_eV": 0.0, "hole_mass_mₑ": 0.85, "hole_masses_by_direction_mₑ": {"along c": 0.28, "along a": "over 50", "along b": "over 50"}, "hole_density_of_states_mass_mₑ": 6.0, "effective_density_of_valence_states_at_300_K_per_cm3": 3.7e+20, "valence_top_at": "zone-boundary point k = (0.5, 0, 0)", "distance_to_the_next_valence_band_eV": 0.0}, "structure": {"cell": {"a": 9.079, "b": 13.689, "c": 7.017}, "sites": [["K", "8e", 0.1446, 0.6025, 0.2033], ["Pt", "4c", 0.25, 0.25, 0.4122], ["C", "8e", 0.0403, 0.2098, 0.9174], ["C", "8e", 0.1958, 0.1102, 0.4065], ["N", "8e", 0.0827, 0.6862, 0.5754], ["N", "8e", 0.165, 0.0278, 0.3973]], "relaxed_in": "r²SCAN", "starting_structure": "a measured one from the Crystallography Open Database"}, "ground_state": {"method": "r²SCAN", "program": "dft", "energy_above_hull_meV_per_atom": 8, "magnetic_order": "none"}, "notes_on_the_results": {"notes": ["The valence band comes within 0.02 eV of its top at Γ too.", "Holes, whose edge lies at the zone-boundary point k = (0.5, 0, 0): 0.28 mₑ along c, 1600 along a and 14000 along b, with a harmonic mean of 0.85. Their band comes within 0.02 eV of that edge at Γ, where the gap counts as direct. Their density-of-states mass, with all bands and valleys, is 6.01 mₑ. Two bands meet at the edge, to within 5 meV.", "The remaining notes are on the crystal's structure and ground state.", "The ground state's band edges weren't searched for again with spin–orbit coupling, so its gap with that may be too wide."]}, "run_times": {"this_property": ["r²SCAN single point with band energies, 5 runs (44 atoms, 12 k-points): from 19 s (bands at 20 k-points) to 99 s (bands at 320 k-points) on 16 vCPUs (AMD EPYC), summing to 5.1 min.", "r²SCAN single point with band energies (44 atoms, 12 k-points, bands at 1 k-point): 20 s on 4 vCPUs (AMD EPYC).", "BoltzTraP2, band interpolation and Boltzmann transport (44 atoms, 4 bands, 284 irreducible k-points): 3 s on 4 vCPUs (AMD EPYC).", "Together these used 83 vCPU-minutes."]}}